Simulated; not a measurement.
{"formula": "CaTiO3", "space_group": "P4mm", "property": "Bader charges", "method": {"name": "r²SCAN, with Bader's analysis of the density", "program": "our DFT code", "known_error": "In our tests on over 100 crystals, our DFT code's and VASP's mean charges of an element differed by 0.01 e in the median, and by about 0.3 e at most, in perchlorates, where our DFT code's match a calculation with all the electrons."}, "notes": ["A Bader charge is not an oxidation state: in a salt it's usually smaller, and in an alloy it also counts how the atoms share the space.", "Our own script averages the atoms' charges, and gives any maximum of the density on a bond between two like atoms of a non-metal or metalloid to those atoms.", "The remaining notes are on the crystal's structure and ground state.", "The gap in r²SCAN is typically 20 to 30% too narrow, by our tests."], "structure": {"cell": {"a": 3.818, "c": 4.024}, "sites": [["Ca", "1a", 0, 0, 0], ["Ti", "1b", 0.5, 0.5, 0.4465], ["O", "1b", 0.5, 0.5, 0.8925], ["O", "2c", 0.5, 0, 0.3749]], "relaxed_in": "r²SCAN", "starting_structure": "a calculated one from the Open Quantum Materials Database"}, "values": {"mean_charges_e": {"Ca": 1.63, "Ti": 2.32, "O": -1.32}, "mean_basin_volumes_Å3": {"Ca": 12.3, "Ti": 6.7, "O": 13.2}}, "ground_state": {"method": "r²SCAN", "program": "our DFT code", "energy_above_hull_meV_per_atom": 55, "magnetic_order": "none"}, "notes_on_the_results": {"notes": ["The remaining notes are on the crystal's structure and ground state.", "The crystal lies 55 meV per atom above another structure of this formula, a measured one (COD 1567488) in space group Pnma."]}, "run_times": {"this_property": ["Our DFT code, r²SCAN single point with Bader charges (5 atoms, 588 k-points): 9 s on 4 vCPUs (AMD EPYC)."]}}